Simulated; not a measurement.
{"formula": "Ba2Ag2HfSe5", "space_group": "C2/m", "property": "Seebeck coefficient against doping and temperature", "of": {"carriers": "holes"}, "method": {"name": "Boltzmann equation at a constant relaxation time, on r²SCAN's bands with spin–orbit coupling and without rVV10", "program": "The DFT code and BoltzTraP2 26.3.1", "known_error": "In our tests on 18 doped crystals with gaps under 1 eV in r²SCAN, it missed 76 measured coefficients by 24 μV/K in the median, and nine in ten by under 100. Our checks add no k-points between the lines that a note describes, so a value can occasionally be off by several times what they show, above all where many bands cross near an edge, as in a supercell."}, "notes": ["Each mass is that of one parabolic band with as many holes and the same conductivity or Seebeck coefficient. Those are of the holes alone, and count the undoped crystal's own among them.", "The values without an axis are for grains of all orientations side by side. In so low a symmetry the axes are the conductivity's principal ones, which are found anew at each doping and temperature.", "While one sign of carrier conducts, the coefficient depends on how the relaxation time changes with energy, and not on its length. The second set of values has scattering in proportion to the density of states, which in doped crystals missed measurements by more, nearly always falling short, and sometimes had the wrong sign.", "Doping only moves the Fermi level in the static crystal's bands, which is crude at 10²¹ per cm³. Phonon drag and polarons are left out, and whether the crystal can be so doped or so heated isn't calculated.", "The remaining notes are on the crystal's structure and ground state.", "r²SCAN+rVV10 puts Cu's and Ag's filled d levels too high, so such a compound's gap is typically 0.6 to 1.1 eV too narrow, and can close."], "caution": "Some of these results are doubtful; see the notes after them.", "structure": {"cell": {"a": 13.475, "b": 4.13, "c": 10.857, "beta": 119.36}, "sites": [["Ag", "4i", 0.3406, 0, 0.5734], ["Ba", "4i", 0.1528, 0, 0.7421], ["Hf", "2a", 0, 0, 0], ["Se", "2d", 0, 0.5, 0.5], ["Se", "4i", 0.1587, 0, 0.272], ["Se", "4i", 0.3917, 0, 0.0482]], "relaxed_in": "r²SCAN+rVV10", "starting_structure": "a calculated one, made by putting other elements into a structure from the Materials Project or the Crystallography Open Database and relaxing it with the learned potential PET-OMat"}, "values": {"net_doping_per_cm3": [1e+18, 1e+19, 1e+20, 1e+21], "seebeck_coefficient_microvolt_per_K": {"300 K": [396, 208, 72, 34], "600 K": [294, 302, 137, 61], "900 K": [-22, 218, 194, 90]}, "seebeck_coefficient_with_scattering_by_density_of_states_microvolt_per_K": {"300 K": [337, 152, 27, -29], "600 K": [305, 232, 66, -32], "900 K": [37, 188, 106, -17]}, "seebeck_coefficient_by_axis_microvolt_per_K": {"best conducting": {"300 K": [395, 207, 70, 32], "600 K": [232, 296, 132, 61], "900 K": [-116, 158, 188, 91]}, "second": {"300 K": [400, 212, 77, 29], "600 K": [454, 312, 145, 52], "900 K": [329, 350, 200, 79]}, "third": {"300 K": [390, 203, 71, 55], "600 K": [226, 299, 141, 88], "900 K": [-45, 190, 210, 114]}}, "conductivity_over_relaxation_time_1e18_per_ohm_m_s": {"300 K": [0.066, 0.63, 5.0, 22], "600 K": [0.078, 0.52, 4.4, 21], "900 K": [0.42, 0.56, 3.6, 19]}, "conductivity_over_relaxation_time_by_axis_1e18_per_ohm_m_s": {"best conducting": {"300 K": [0.11, 1.1, 8.5, 32], "600 K": [0.14, 0.89, 7.3, 31], "900 K": [0.86, 1.0, 5.8, 29]}, "second": {"300 K": [0.062, 0.6, 5.1, 26], "600 K": [0.067, 0.52, 4.5, 23], "900 K": [0.24, 0.5, 3.7, 21]}, "third": {"300 K": [0.022, 0.21, 1.5, 7.4], "600 K": [0.027, 0.17, 1.4, 7.6], "900 K": [0.16, 0.19, 1.2, 7.5]}}, "undoped_seebeck_coefficient_microvolt_per_K": {"300 K": 19, "600 K": -32, "900 K": -62}, "undoped_seebeck_coefficient_with_scattering_by_density_of_states_microvolt_per_K": {"300 K": 256, "600 K": 95, "900 K": 6}, "undoped_seebeck_coefficient_by_axis_microvolt_per_K": {"best conducting": {"300 K": -109, "600 K": -132, "900 K": -152}, "second": {"300 K": 508, "600 K": 351, "900 K": 294}, "third": {"300 K": -99, "600 K": -77, "900 K": -54}}, "undoped_conductivity_over_relaxation_time_1e18_per_ohm_m_s": {"300 K": 0.00031, "600 K": 0.058, "900 K": 0.42}, "undoped_conductivity_over_relaxation_time_by_axis_1e18_per_ohm_m_s": {"best conducting": {"300 K": 0.00061, "600 K": 0.12, "900 K": 0.88}, "second": {"300 K": 0.00019, "600 K": 0.033, "900 K": 0.22}, "third": {"300 K": 0.00012, "600 K": 0.022, "900 K": 0.16}}, "undoped_carriers_of_each_sign_per_cm3": {"300 K": 2400000000000000.0, "600 K": 5.4e+17, "900 K": 4.6e+18}, "fermi_level_below_the_valence_band_top_eV": {"300 K": [-0.05, 0.02, 0.14, 0.39], "600 K": [-0.16, -0.05, 0.11, 0.37], "900 K": [-0.2, -0.13, 0.06, 0.34]}, "conductivity_mass_in_electron_masses": {"300 K": [0.43, 0.45, 0.56, 1.3], "600 K": [0.53, 0.54, 0.64, 1.4], "900 K": [0.69, 0.7, 0.79, 1.5]}, "seebeck_mass_in_electron_masses": {"300 K": [0.47, 0.48, 0.54, 1.1], "600 K": [0.52, 0.53, 0.58, 1.0], "900 K": [0.62, 0.62, 0.67, 1.1]}, "highest_power_factor_over_relaxation_time_1e10_W_per_m_K2_s": {"300 K": 3.1, "600 K": 8.2, "900 K": 16}, "doping_at_that_power_factor_per_cm3": {"300 K": 3e+19, "600 K": 1e+20, "900 K": 9e+20}, "seebeck_coefficient_at_that_power_factor_microvolt_per_K": {"300 K": 136, "600 K": 140, "900 K": 93}, "with_a_coefficient_of_at_least_100_microvolt_per_K": {"highest_power_factor_over_relaxation_time_1e10_W_per_m_K2_s": {"900 K": 16}, "doping_at_that_power_factor_per_cm3": {"900 K": 7e+20}, "seebeck_coefficient_at_that_power_factor_microvolt_per_K": {"900 K": 100}}, "gap_of_these_bands_eV": 0.43}, "ground_state": {"method": "r²SCAN+rVV10", "program": "dft", "energy_above_hull_meV_per_atom": 30, "magnetic_order": "none"}, "notes_on_the_results": {"notes": ["The undoped crystal's own electrons and holes change the coefficient by 10 μV/K or more up to 10¹⁸ per cm³ at 600 K and up to 10¹⁹ at 900 K, and the second set's often at heavier doping and lower temperature too. Those values, of which some even have their sign reversed, hang on the gap, and on giving electrons and holes the same relaxation time. r²SCAN usually makes a gap too narrow. HSE06 gives these bands a gap of 0.85 eV.", "The bands have a gap of 0.43 eV, against a gap of 0.47 eV without spin–orbit coupling.", "Within 0.3 eV of their top, the valence bands have maxima at Γ (one valley).", "The sums count the calculated bands' states within 1.2 eV of the band edges, with BoltzTraP2's limit on the Fermi function's argument (fd._FD_XMAX) set to 60. For the second set, our script finds the mean squared velocity at each energy in bins of 0.005 meV, on up to eight randomly shifted k-meshes.", "BoltzTraP2 interpolated the bands from 608 k-points that symmetry leaves distinct, and misses further points near the edges by about 1 meV. The crystal's lattice planes lie up to 9.5 Å apart, so each k-point near a band edge was put on a line of 12 across the zone, at right angles to those planes. As a check, the sums were repeated with lines of half as many, and with a Fourier series that is smoother from one line to the next, each time with other random shifts. That changes the given tables of Seebeck coefficients and conductivities by 2% or less, with a coefficient's size taken as at least 86 μV/K and at most 500.", "The undoped values hang on the gap, and the coefficient above all on the assumption that electrons and holes have the same relaxation time. At 600 and 900 K the two sets disagree even in its sign, so the bands alone don't settle it. At 300 K they hold only for a perfect crystal, since a real one's defects can outnumber so few carriers.", "The highest power factor is sought among the dopings of 10¹⁷ to 10²¹ per cm³ that give the coefficient the carriers' own sign, and leave the Fermi level within 0.5 eV of the gap. At 900 K its coefficient is under 100 μV/K in size, so the carriers' own conduction of heat would leave a poor thermoelectric."]}, "run_times": {"this_property": ["r²SCAN single point, 2 runs (10 atoms): 13 s (36 k-points) and 18 s (144 k-points) on 4 vCPUs (AMD EPYC).", "r²SCAN single point with band energies (10 atoms, 108 k-points, bands at 157 k-points): 16 s on 16 vCPUs (AMD EPYC).", "r²SCAN single point with band energies, 2 runs (10 atoms, 108 k-points): 21 s (bands at 10 k-points) and 26 s (bands at 27 k-points) on 4 vCPUs (AMD EPYC).", "r²SCAN+SOC single point with band energies, 4 runs (10 atoms, 80 k-points): from 26 s (bands at 43 k-points) to 52 s (bands at 123 k-points) on 16 vCPUs, summing to 2.9 min.", "r²SCAN+SOC single point with band energies (10 atoms, 80 k-points, bands at 239 k-points): 1.9 min on 16 vCPUs (Intel Xeon).", "BoltzTraP2, band interpolation and Boltzmann transport, 3 runs (10 atoms, 7 bands): from 12 s (482 irreducible k-points) to 13 s (608 irreducible k-points) on 4 vCPUs (AMD EPYC), summing to 38 s.", "BoltzTraP2, band interpolation and search for valleys (10 atoms, 7 bands, 375 irreducible k-points): 3 s on 4 vCPUs (AMD EPYC).", "Together these used 89 vCPU-minutes."]}}